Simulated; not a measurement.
{"title": "A matched pair for the selective deposition of W: WF₆, with aniline as the inhibitor, on TiN(100) and on SiO₂", "precursor": "WF₆ [tungsten hexafluoride]", "inhibitor": "aniline", "co-reactant": "H₂ [hydrogen]", "series": ["Selective deposition: each precursor, after aniline, on two surfaces. The first is bare TiN(100), and the second is amorphous SiO₂ with 4.1 OH per nm²", "Selective deposition: WF₆ [tungsten hexafluoride], after each inhibitor, on two surfaces. The first is bare TiN(100), and the second is amorphous SiO₂ with 4.1 OH per nm²"], "method": "Plane-wave PAW DFT, on periodic slabs. Learned potentials quenched any glass and proposed the poses and paths, and r²SCAN+rVV10 refined the lowest, so it gives the structures, bond lengths and charges. The other functionals' energies are single points on those structures, with hybrids only where the slab has a gap. A lower pose or path may exist, and only a few sorts of first reaction were searched. On a layer those were up to three sorts at what is left of the surface, and one attack on the inhibitor.", "known_errors": "Such calculations failed our test of whether they predict a measured selectivity. A kinetic rule, which we fixed beforehand, turned their energies into a call of growth on one surface, on the other, or with no selectivity. It was right for 22 of 50 published cases (44%), where always saying “no selectivity” is right for 25. Of the 25 selective cases it got 6 and had 3 backwards, and it called 9 of the other 25 selective. Where all the functionals agreed it was right for 19 of 38. On 24 further cases it got 11, as does that same guess. This tests the slabs, the energies and that rule together, and says nothing of any one energy's accuracy. The simpler comparisons of rates that are given here weren't tested themselves, and neither they nor the methods' agreement should be read as a forecast of whether or where a film grows. Each surface is one small, ideal patch, which is taken to stay as it is. A rate is that of the most reactive site that was found, however scarce, so a face with few such sites can seem as reactive as one with many. Steps, grain boundaries, dirt, later reactions, the precursor's decomposition in the gas and the growth of nuclei are left out, so a ratio of first steps' rates isn't a film's selectivity. This method's transition states missed our check against measurements: r²SCAN+rVV10 put 18 of 19, mostly of small molecules on silicon and metals, lower against the gas than experiments do, and was off by 0.38 eV on average (76% of their mean size, or 3.7 decades in a rate at 250 °C), and rev-vdW-DF2 by 0.30 eV (59%). A second check judged r²SCAN+rVV10's mean errors by pass marks that we fixed beforehand. Its measurements are mostly of small molecules, and its desorptions mostly of weakly bound ones, near 200 K. The 55 free-energy barriers to desorption from metals were 22% off, mostly too high, which passes, but is no better than guessing one value for all (rev-vdW-DF2 was 30% off, mostly too low, and misses). Without Au and Ag r²SCAN+rVV10's error is 32%, which would miss. The 31 on bare oxides and graphite were 18% off, which passes (rev-vdW-DF2 was 29% off, and misses). The 20 prefactors of desorption were 1.5 decades off, mostly too high, which only just passes, but is no better than guessing one value for all. The 16 free-energy barriers to a first reaction on metals were 26% off, mostly too low, which misses (rev-vdW-DF2 was 26% off, mostly too low, and misses). The 14 free-energy barriers to a layer's decomposition on metals were 51% off, mostly too high, which misses, and is no better than guessing one value for all (rev-vdW-DF2 was 50% off, and misses). The worst was four times too high, in a perfect layer that left its fragments no free site, and 3 more layers gave no value. The 10 chances that a precursor reacts at a collision were 4.2 decades off, too high in 8, which misses, and is no better than guessing one value for all (rev-vdW-DF2 was 4.0 decades off, too high in 8, and misses). About half of those references are our estimates from the dose that saturates a face, whereas the calculation is for its best site. The 12 chances that H₂ or CH₄ reacts at a collision with a metal were 1.6 decades off, too high in 12, which passes (rev-vdW-DF2 was 1.0 decades off, too high in 10, and passes). The 43 full layers' densities were 27% off, which misses. On metals the outcome was right for 42 of 43 molecules that react on heating, and 18 of 27 that leave whole, which misses. Another 5 of its slowest cases hadn't ended. No rate was checked for a precursor of Mo, Ru or Hf, on a native oxide, or for any precursor on a layer. The SiO₂ slab isn't in its lowest form. The values here count from the slab as it was prepared, unless they say otherwise.", "definitions": "Energies are electronic ones, in eV, with no zero-point term. A binding energy, a top and a reaction energy count from the surface and the molecule apart, and are negative where they lie lower. A reaction's top is its highest saddle, or what stands in for one, and its products may lie higher still. Its barrier is that top above the whole molecule's bound state, as it's given. No barrier was searched between that state and the gas or a path's start, so the desorption barrier is taken as the binding's size. A reaction's values are those of the site where its path was followed, and its product may lie lower at another. A table of the fastest reaction's rates takes each method's own fastest at each temperature. But on a layer each reaction's way in from the gas was followed too, and gives the top where it's the harder step. A layer's loss counts from the intact layer, with any co-reactant apart. It's that of one of the better-held molecules, so a weaker one may go sooner, and the last ones later. A method that has no value for it is given r²SCAN+rVV10's in the fates. Those and the uptakes are a freshly dosed layer's, before any co-reactant. A star marks what is bound to the surface, and ·H a molecule or ligand that has taken up a hydrogen.", "rates": {"about": "Rates are by transition-state theory, from each named method's energies on r²SCAN+rVV10's structures, with a value for each temperature. The spread is the range of the methods' logarithms. rev-vdW-DF2 and optB88-vdW are close kin, so their agreement shows little. Gases are ideal, with their translation, rigid rotation, symmetry number and spin. Calculated vibrations are r²SCAN+rVV10's harmonic ones, of the whole molecule and of the surface's light atoms that it engages. A small imaginary one counts as real, and any under 50 cm⁻¹ is raised to that. Vibrations from the clean face are r²SCAN+rVV10's harmonic ones for the same sort of state without the inhibitor, so they leave out any entropy that crowding takes. Estimated vibrations come from a rule of ours, which turns a gas's rigid motions into soft vibrations and is fitted to calculated ones, so their prefactors are only typical ones. On 919 calculated states, most of them outside that fit, it misses the free energy's thermal part by 12% on average (about 13-fold in a rate at 280 °C), and by far more with bulky ligands, so it's shifted to match a like calculated state where there is one. Every site is taken to cover 0.2 nm², to match the calculated one, to ignore its neighbours and to trap each molecule that strikes it while it's empty. Desorption follows from that by detailed balance. “At once” marks a constant over kT/h, about 10¹³ s⁻¹, where this theory fails and no spread is given. A reaction's rate is how fast an unreacted site is converted for good, if that were its only reaction. A product can fall back until its by-product leaves, or until a further step uses it up, which is assumed to take a second. Only the time that a site spends unreacted is counted, unless a reaction's note says otherwise, so a rate can exceed that step's. A layer's group that leaves as a molecule counts as lost only once it's in the gas. An H atom that splits off an arriving molecule on a metal is assumed not to return. The rate includes the wait for a molecule, so it can't exceed the collisions, and methods that all reach that limit may still differ on the barrier. Tunnelling, other conformers and a weakly bound molecule's free gliding are left out, so the spread isn't the whole error. These are single steps on an ideal face, and not rates of growth.", "celsius": [250, 400, 550], "pressures_Pa": {"precursor": 10, "inhibitor": 100, "co-reactant": 100}}, "surfaces": {"TiN(100)": {"is": "bare TiN(100)", "work_function_eV": {"r²SCAN+rVV10": 2.79}}, "SiO₂": {"is": "amorphous SiO₂ with 4.1 OH per nm²", "note": "This is one patch of 1.5 nm² of one glass, whose sites differ from each other and from other patches'. It has strained small rings, and hollows about 5 Å deep.", "slab's_band_edges_from_the_vacuum_eV": {"r²SCAN+rVV10": {"highest_filled": -8.15, "lowest_empty": -1.93}, "HSE06-D3(BJ)": {"highest_filled": -9.09, "lowest_empty": -1.75}}}}, "precursor_on_the_clean_surfaces": {"TiN(100)": {"cell": "1.16 nm², 104 atoms before the gas, 3×3 k-points and 570 eV", "whole_molecule": {"held_by": "1 bond between its W and the face's N and 4 bonds between its F and the face's Ti", "shortest_distances_Å": {"its W to the face's N": 2.05, "its F to the face's Ti": 2.03}, "its_most_stretched_bond": "W–F, by 13%", "bader_charge_of_the_bound_molecule_e": -1.38, "binding_energy_eV": {"r²SCAN+rVV10": -3.66, "rev-vdW-DF2": -2.94, "optB88-vdW": -3.18, "spread": "0.72 eV (20%)"}, "vibrations": "calculated", "desorption": {"log10_prefactor_per_second_at_400_C": 17.7, "log10_rate_constant_per_second": {"r²SCAN+rVV10": [-16.3, -8.7, -3.9], "rev-vdW-DF2": [-9.4, -3.3, 0.5], "optB88-vdW": [-11.7, -1.0]}}}, "fastest_reaction_by_r²SCAN+rVV10_at_400_C": {"equation": "WF₆ → WF₅* + F*", "sort": "scission of its W–F bond", "lengths_at_its_top_Å": {"W–F, parting": 2.82}, "bader_charge_of_the_gas's_atoms_at_its_end_e": -1.73, "reaction_energy_eV": {"r²SCAN+rVV10": -4.99, "rev-vdW-DF2": -4.08, "optB88-vdW": -4.39, "spread": "0.91 eV (18%)"}, "vibrations": "calculated", "log10_prefactor_per_second_at_400_C": 13.1}}, "SiO₂": {"cell": "1.45 nm², 101 atoms before the gas, 1×1 k-points and 570 eV", "whole_molecule": {"held_by": "1 hydrogen bond between its F and the face's H", "shortest_distances_Å": {"its F to the face's H": 2.2}, "bader_charge_of_the_bound_molecule_e": -0.03, "binding_energy_eV": {"r²SCAN+rVV10": -0.57, "rev-vdW-DF2": -0.43, "optB88-vdW": -0.65, "HSE06-D3(BJ)": -0.63, "ωB97M-V": -0.55, "spread": "0.22 eV (39%)"}, "vibrations": "calculated", "desorption": {"log10_prefactor_per_second_at_400_C": 15.4, "log10_rate_constant_per_second": {"r²SCAN+rVV10": [11.3, 12.2, 12.8], "rev-vdW-DF2": [12.6, "at once", "at once"], "optB88-vdW": [10.4, 11.6, 12.2], "HSE06-D3(BJ)": [10.6, 11.7, 12.4], "ωB97M-V": [11.5, 12.4, 12.9], "spread": [2.2, null, null]}}}, "fastest_reaction_by_r²SCAN+rVV10_at_400_C": {"equation": "O–H* + WF₆ → O–WF₅* + HF", "sort": "exchange of its F with the face's O–H", "lengths_at_its_top_Å": {"O–H, parting": 1.03, "H–F, forming": 1.39, "W–O, forming": 2.04}, "reaction_energy_with_the_by_product_in_the_gas_eV": {"r²SCAN+rVV10": 0.13, "rev-vdW-DF2": 0.19, "optB88-vdW": 0.09, "HSE06-D3(BJ)": 0.04, "ωB97M-V": 0.08, "spread": "0.15 eV (115%)"}, "the_same_with_the_product_settled_to_a_lower_form_which_the_rates_do_not_use_eV": {"r²SCAN+rVV10": 0.02, "rev-vdW-DF2": 0.12, "optB88-vdW": 0.0, "HSE06-D3(BJ)": -0.03, "ωB97M-V": -0.05, "spread": "0.17 eV"}, "desorption_barrier_of_the_by_product_eV": {"r²SCAN+rVV10": 0.49, "rev-vdW-DF2": 0.43, "optB88-vdW": 0.45, "HSE06-D3(BJ)": 0.42, "ωB97M-V": 0.4, "spread": "0.09 eV (18%)"}, "vibrations": "calculated", "log10_prefactor_per_second_at_400_C": 10.5}, "other_reactions": [{"equation": "WF₆ → WF₅* + F*, opening one of the face's Si–O bonds", "r²SCAN+rVV10": {"reaction_energy_eV": -1.06}, "notes_on_the_results": {"doubts": ["At 400 °C its product mostly falls back."]}}]}}, "inhibitor_on_the_clean_surfaces": {"TiN(100)": {"cell": "1.16 nm², 104 atoms before the gas, 3×3 k-points and 510 eV", "whole_molecule": {"held_by": "1 bond between its N and the face's Ti", "shortest_distances_Å": {"its N to the face's Ti": 2.37}, "bader_charge_of_the_bound_molecule_e": -0.05, "binding_energy_eV": {"r²SCAN+rVV10": -1.35, "rev-vdW-DF2": -1.16, "optB88-vdW": -1.31, "spread": "0.19 eV (14%)"}, "vibrations": "calculated", "desorption": {"log10_prefactor_per_second_at_400_C": 17.4, "log10_rate_constant_per_second": {"r²SCAN+rVV10": [5.7, 8.3, 9.9], "rev-vdW-DF2": [7.5, 9.7, 11.1], "optB88-vdW": [6.0, 8.6, 10.2], "spread": [1.8, 1.4, 1.2]}}}, "fastest_reaction_by_r²SCAN+rVV10_at_400_C": {"equation": "aniline → NHPh* + H*, by N–H scission, with the H going to the face's N", "doubts": ["Some of these results are doubtful; see the notes after them."], "sort": "scission of its N–H bond at the face's N", "lengths_at_its_top_Å": {"N–H, parting": 1.37, "H–N, forming": 1.25}, "bader_charge_of_the_gas's_atoms_at_its_end_e": -0.31, "reaction_energy_eV": {"r²SCAN+rVV10": -0.71, "rev-vdW-DF2": -0.42, "optB88-vdW": -0.57, "spread": "0.29 eV (41%)"}, "vibrations": "calculated and estimated", "log10_prefactor_per_second_at_400_C": 12.8, "notes_on_the_results": {"doubts": ["By r²SCAN+rVV10 at 400 °C its H could return within a second, so its rate holds only if that H is carried off."]}}, "other_reactions": [{"equation": "aniline → C₆H₆N* + H*, by C–H scission, on the face's metal atoms", "doubts": ["Some of these results are doubtful; see the notes after them."], "r²SCAN+rVV10": {"reaction_energy_eV": -0.55}, "notes_on_the_results": {"doubts": ["Its reaction energy is that of a lower form of the product, to which no way was calculated."]}}, {"equation": "aniline → C₆H₆N* + H*, by C–H scission, with the H going to the face's N", "r²SCAN+rVV10": {"reaction_energy_eV": -0.03}, "notes_on_the_results": {"doubts": ["At 400 °C its product mostly falls back."]}}]}, "SiO₂": {"cell": "1.45 nm², 101 atoms before the gas, 1×1 k-points and 540 eV", "whole_molecule": {"held_by": "1 hydrogen bond between its N and the face's H", "shortest_distances_Å": {"its N to the face's H": 1.73}, "bader_charge_of_the_bound_molecule_e": 0.11, "binding_energy_eV": {"r²SCAN+rVV10": -1.13, "rev-vdW-DF2": -1.03, "optB88-vdW": -1.3, "HSE06-D3(BJ)": -1.16, "ωB97M-V": -1.17, "spread": "0.27 eV (24%)"}, "vibrations": "calculated", "desorption": {"log10_prefactor_per_second_at_400_C": 17.1, "log10_rate_constant_per_second": {"r²SCAN+rVV10": [7.5, 9.6, 11.0], "rev-vdW-DF2": [8.5, 10.4, 11.6], "optB88-vdW": [5.8, 8.4, 9.9], "HSE06-D3(BJ)": [7.2, 9.4, 10.8], "ωB97M-V": [7.1, 9.4, 10.8], "spread": [2.7, 2.0, 1.7]}}}, "fastest_reaction_by_r²SCAN+rVV10_at_400_C": {"equation": "OH* + aniline → NHPh* + H₂O", "doubts": ["Some of these results are doubtful; see the notes after them."], "sort": "condensation of its N–H with the face's O–H group", "lengths_at_its_top_Å": {"N–H, parting": 1.34, "O–H, parting": 1.34, "Si–N, forming": 1.85, "H–O, forming": 1.18}, "desorption_barrier_of_the_by_product_eV": {"r²SCAN+rVV10": 0.5, "rev-vdW-DF2": 0.38, "optB88-vdW": 0.46, "HSE06-D3(BJ)": 0.39, "ωB97M-V": 0.47, "spread": "0.12 eV (24%)"}, "vibrations": "calculated", "log10_prefactor_per_second_at_400_C": 11.8, "notes_on_the_results": {"doubts": ["An approximate top stands in for its transition state, so its rate is rough.", "Its top is a saddle that a separate search of ours found, and wasn't converged again here."]}}, "other_reactions": [{"equation": "aniline → NHPh* + H*, by N–H scission, opening one of the face's Si–O bonds", "r²SCAN+rVV10": {"reaction_energy_eV": -0.46}, "notes_on_the_results": {"doubts": ["At 400 °C its product mostly falls back."]}}]}}, "inhibitor_layers": {"TiN(100)": {"form": "a layer of C₆H₆N from aniline, held by N–Ti bonds (aniline → C₆H₆N* + ½ H₂)", "doubts": ["Some of these results are doubtful; see the notes after them."], "molecules_in_the_cell": 8, "height_Å": 6.5, "bonds_to_the_face": {"N–Ti": {"for_each_molecule": 1.0, "mean_Å": 1.97}}, "share_of_the_face_hidden_from_above": 0.92, "widest_opening_from_above_Å": 0.9, "widest_opening_with_one_missing_Å": 2.0, "energy_of_adding_the_first_eV": {"r²SCAN+rVV10": -1.27, "rev-vdW-DF2": -0.99, "optB88-vdW": -1.19, "spread": "0.28 eV (22%)"}, "loss_by_H₂": {"equation": "C₆H₆N* + H₂ → aniline + H*", "note": "In r²SCAN+rVV10 its top is crossed far faster than this, and the rate is set by the escape of what leaves.", "reaction_energy_with_the_by_product_adsorbed_eV": {"r²SCAN+rVV10": -0.02, "rev-vdW-DF2": 0.06, "optB88-vdW": 0.09, "spread": "0.11 eV"}, "reaction_energy_with_the_by_product_in_the_gas_eV": {"r²SCAN+rVV10": 1.66, "rev-vdW-DF2": 1.6, "optB88-vdW": 1.86, "spread": "0.26 eV (16%)"}, "vibrations": "calculated", "log10_rate_per_molecule_per_second": {"r²SCAN+rVV10": [-7.4, -1.6], "rev-vdW-DF2": [-6.9, -3.4, -1.2], "optB88-vdW": [-9.4, -5.4, -2.8]}}, "notes_on_the_results": {"doubts": ["The program warned of the cell with 4 molecules (density in vacuum).", "The program warned of the cell with 5 molecules (density in vacuum).", "The program warned of the cell with 6 molecules (density in vacuum).", "The program warned of the cell with 7 molecules (density in vacuum).", "The program warned of the cell with 8 molecules (density in vacuum).", "The program warned of the cell with 9 molecules (density in vacuum).", "The program warned of the layer with a hole (density in vacuum)."]}}, "SiO₂": {"form": "a layer of C₆H₆N from aniline, held by N–Si bonds, in place of some of the face's OH (aniline + OH* → C₆H₆N* + H₂O)", "molecules_in_the_cell": 5, "molecules_per_nm2": 3.4, "height_Å": 3.9, "bonds_to_the_face": {"N–Si": {"mean_Å": 1.7}}, "hydrogen_bonds": {"the face's O–H to its N": {"for_each_molecule": 0.2, "mean_Å": 1.78}, "its N–H to the face's O": {"for_each_molecule": 0.2, "mean_Å": 2.17}}, "share_of_the_face_hidden_from_above": 0.81, "widest_opening_from_above_Å": 3.2, "widest_opening_with_one_missing_Å": 4.3, "energy_of_adding_the_first_eV": {"r²SCAN+rVV10": 0.11, "rev-vdW-DF2": 0.12, "optB88-vdW": -0.07, "HSE06-D3(BJ)": -0.05, "ωB97M-V": 0.0, "spread": "0.19 eV (173%)"}, "notes_on_the_results": {"doubts": ["By r²SCAN+rVV10 this form wouldn't be taken up in 100 s at 100 Pa and then stay for a second, between 100 and 300 °C, so the layer may not form.", "At 200 °C, with the inhibitor at 100 Pa and what it gives off at 0.1 Pa, this layer's free energy is about 0.4 eV a cell above that of a layer of 1 molecule, by r²SCAN+rVV10 and a lone molecule's thermal terms. So it would fill only with more of the inhibitor, or less of that gas."]}}}, "precursor_on_a_full_layer": {"TiN(100)": {"cell": "1.78 nm², with 264 atoms in the slab and its layer, 2×2 k-points and a cutoff of 570 eV", "whole_molecule": {"held_by": "no bond or hydrogen bond, going by distances", "shortest_distances_Å": {"its F to an inhibitor's H": 2.49}, "bader_charge_of_the_bound_molecule_e": -0.4, "binding_energy_eV": {"r²SCAN+rVV10": -0.57, "rev-vdW-DF2": -0.48, "optB88-vdW": -0.65, "spread": "0.17 eV (30%)"}, "vibrations": "estimated", "desorption": {"log10_prefactor_per_second_at_400_C": 15.5, "log10_rate_constant_per_second": {"r²SCAN+rVV10": [11.3, 12.3, 12.9], "rev-vdW-DF2": [12.2, 13.0, "at once"], "optB88-vdW": [10.6, 11.7, 12.4], "spread": [1.6, 1.3, null]}}}}, "SiO₂": "It wasn't calculated, since this layer isn't shown to stay at any of these temperatures, by any of the methods."}, "precursor_on_a_layer_with_one_molecule_missing": {"TiN(100)": {"cell": "1.78 nm², with 251 atoms in the slab and its layer, 2×2 k-points and a cutoff of 570 eV", "doubts": ["Some of these results are doubtful; see the notes after them."], "whole_molecule": {"held_by": "the charge that it has traded with the surface, with no bond or hydrogen bond, going by distances", "shortest_distances_Å": {"its F to an inhibitor's H": 2.41}, "height_of_its_W_above_the_undisturbed_layer's_highest_heavy_atom_Å": 1.6, "bader_charge_of_the_bound_molecule_e": -0.45, "binding_energy_eV": {"r²SCAN+rVV10": -0.74, "rev-vdW-DF2": -0.61, "optB88-vdW": -0.81, "spread": "0.20 eV (27%)"}, "vibrations": "estimated", "desorption": {"log10_prefactor_per_second_at_400_C": 15.5, "log10_rate_constant_per_second": {"r²SCAN+rVV10": [9.7, 11.1, 11.8], "rev-vdW-DF2": [10.9, 12.0, 12.6], "optB88-vdW": [9.0, 10.5, 11.4], "spread": [1.9, 1.5, 1.2]}}}, "notes_on_the_results": {"doubts": ["The whole precursor binds more strongly once it has entered between the inhibitors, which is listed as a reaction.", "The bound precursor is partly or wholly an ion, with no bond to the face or the layer. Such ions repel, so this binding holds only for about one to a cell, and doesn't show that they would fill the sites. No hybrid checked that transfer of charge, which semilocal functionals tend to overstate."]}}, "SiO₂": "It wasn't calculated, since this layer isn't shown to stay at any of these temperatures, by any of the methods."}, "comparison": {"about": "These are calculated steps on ideal slabs, and no forecast of whether or where a film grows, even where the methods agree. A rule that we built on such steps called 22 of 50 published cases of selective deposition rightly (44%), where always saying “no selectivity” gets 25. What follows comes from the same states as the rates above. The precursor's uptake is how often an empty site gains it for at least a second. Where the bound molecule stays that long, every collision is assumed to count, less any that a calculated saddle before that state turns back. Otherwise it's the collisions times the chance of its likeliest reaction that leaves its central atom there. It has a range where a product can fall back or carry that atom off, or where the whole molecule, if it ignored its neighbours, would fill most sites but leaves within a second, as the further step that uses that state up takes a second or no time. Where r²SCAN+rVV10 has a by-product leave within that second, its calculated exit is the further step, and gives no range. By our own criterion the inhibitor stays where a lone molecule takes the layer's form within 100 s at 100 Pa, and then can't return to the gas within a second. A form that loses an H to a metal, or an acidic one to a bare metallic nitride's N or a metal's adsorbed O (whose hop to the metal is assumed), stays instead unless it's over 0.2 eV uphill in free energy, with that H adsorbed or gone as H₂ at 0.1 Pa, and always where we lack the H's energy. The layer is then taken to be complete, unless heat removes one of its molecules, or takes one over the top of a scission on a metal (other than a β hydrogen's), within a second, which may only thin it, and the precursor then has no rate. Nor has it where a form that wouldn't last crosses such a top, or loses one of two fragments other than H, sooner than it returns to the gas. Otherwise, where no form stays the surface is taken to be clean, though a few molecules may still break there, and where only another form does, whose layer wasn't calculated, the precursor has no rate. A layer is full by our own cut-off on what a further molecule gains, and a missing molecule's site is as it was before the inhibitor came. Further bonds, cross-links and reactions of a molecule's leftover ligands are left out, and only a few sorts of loss were searched. A form that has given off a by-product is assumed not to return, though on a hydroxylated oxide it might, by taking a neighbouring OH's proton.", "the_inhibitor's_fate": {"TiN(100)": {"note": "These leave out its decomposition, which has no calculated rate.", "r²SCAN+rVV10": ["stays unless it decomposes", "stays unless it decomposes", "stays unless it decomposes"], "rev-vdW-DF2": ["stays unless it decomposes", "stays unless it decomposes", "stays but may not fill its layer"], "optB88-vdW": ["stays unless it decomposes", "stays unless it decomposes", "stays unless it decomposes"]}, "SiO₂": {"r²SCAN+rVV10": ["reacts too slowly to stay", "reacts too slowly to stay", "reacts too slowly to stay"], "rev-vdW-DF2": ["reacts too slowly to stay", "reacts too slowly to stay", "reacts too slowly to stay"], "optB88-vdW": ["reacts too slowly to stay", "reacts too slowly to stay", "reacts too slowly to stay"], "HSE06-D3(BJ)": ["reacts too slowly to stay", "reacts too slowly to stay", "reacts too slowly to stay"], "ωB97M-V": ["reacts too slowly to stay", "reacts too slowly to stay", "reacts too slowly to stay"]}}, "log10_of_the_precursor's_uptake_on_TiN(100)_over_that_on_SiO₂": {"without the inhibitor": {"r²SCAN+rVV10": [4.8, 4.9, 4.8], "rev-vdW-DF2": [7.2, 6.7, 6.4], "optB88-vdW": [6.3, 6.0, 5.8], "spread": [1.8, 1.6]}}, "at_400_C": {"the inhibitor": "By r²SCAN+rVV10, on TiN(100) the inhibitor stays unless it decomposes, and on SiO₂ it reacts too slowly to stay. On TiN(100) the layer's form lasts only if the H that it loses is carried off. On TiN(100) no rate is given for the layer's loss by heat. On SiO₂ the inhibitor would react in about 10^3.9 s, so a longer dose or a slightly lower barrier would leave some of it. On SiO₂ the inhibitor's own barrier is rough, as its top is no saddle.", "without the inhibitor": "By r²SCAN+rVV10, on TiN(100) the precursor binds by 3.7 eV and stays, and is assumed to be taken up at every collision, which is an upper limit, as any barrier on its way in is left out. On SiO₂ the precursor is taken up by reacting (O–H* + WF₆ → O–WF₅* + HF), at about 10^-1 s⁻¹. Its calculated uptake is at least tenfold faster on TiN(100) by all 3 methods."}}, "run_times": {"about": "Measured hours of all the calculations that this pair draws on, most of which other records share. A card is a GPU.", "programs": ["dft", "dft", "PET-MAD-S 1.6.0", "simple-dftd3 1.7"], "r²SCAN+rVV10": {"core_hours": 1652.78}, "rev-vdW-DF2": {"core_hours": 190.44}, "optB88-vdW": {"core_hours": 208.11}, "HSE06-D3(BJ)": {"core_hours": 10.45, "card_hours": 0.11}, "ωB97M-V": {"core_hours": 20.1, "card_hours": 0.19}, "searches, and other runs": {"core_hours": 718.32, "card_hours": 0.24}}}